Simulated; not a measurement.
{"material": "amorphous Sn₈₀Hf₂₀ oxide", "family": "amorphous oxide semiconductors", "design": {"base": "Sn", "second": "Hf", "second_percent": 20, "third": null, "third_percent": 0, "fourth": null, "fourth_percent": 0}, "nominal_atomic_percent": {"Hf": 6.67, "O": 66.67, "Sn": 26.67}, "method": "One cell of this glass, which learned potentials quenched from the melt and DFT then relaxed. One cell's values scatter about the glass's. Springs kept the hot anions from pairing. So fast a quench leaves more disorder than a real glass has, and the composition may really crystallise or unmix. VASP then calculated the cells in r²SCAN+rVV10 at one k-point, without spin. A cell counts as relaxed if no force is over 0.15 eV/Å. A learned potential proposes how the ions follow a strain or a field, and directions in which it slides are pinned. That can leave one cell's modulus a fifth too high. The moduli are Voigt's averages, an upper bound. Neighbours are counted within 1.32 times the cation's usual distance to its three nearest anions, and their means are over the cations. The mean bond length averages each kind of bond's median. The formation energy is from the elements' crystals and molecules, whose runs had their own cutoff and k-meshes, with no correction. The electrons' responses are plain r²SCAN's. ε∞ is from our DFT code, by perturbation theory on a 3×3×3 mesh, with the cells as VASP had relaxed them. The ions' part of κ is VASP's, with Born charges from a finite field at one k-point. The spectrum is VASP's, of independent electrons on a 3×3×3 mesh, with the empty bands raised by HSE06's shift. Tauc's line is fitted where α is 30,000 to 200,000 per cm, and no gap is given where it ends well below the cells' lowest transitions. The index is at 633 nm, from our DFT code's ε∞, with that spectrum's dispersion.", "check_against_measurements": {"summary": "Against measurements on dense films and bulk glasses of oxides and oxynitrides, this method's mean error, and its root-mean-square error in a change, were: density 1% low and 5% (45 cases); Young's modulus 18% low and 21% (29 cases); index 1% high and 3% (34 cases); dielectric constant κ 3% low and 37% (76 cases); Tauc gap 13% low and 23% (31 cases, and 1 with no value). Over amorphous materials of all sorts, they were 1% high and 2% for 50 bond lengths, and 1% high and 13% for 53 coordination numbers. No formation energy or thermal conductivity was compared. Those cases had ε∞ from VASP's finite field at one k-point, so the index and κ with our DFT code's ε∞ haven't been compared with measurements.", "properties": {"density": {"bar": "met", "least_change_taken_as_resolved": "12%"}, "Young's modulus": {"bar": "missed, with an error in a change of 21% (23% among films), against a bar of 11% and 64% for predicting no change", "least_change_taken_as_resolved": "26%"}, "refractive index": {"bar": "missed, with an error in a change of 4.1% among films, against a bar of 3.5% and 19% for predicting no change", "least_change_taken_as_resolved": "7%"}, "dielectric constant κ": {"bar": "missed, with an error in a change of 37% (45% among films), against a bar of 15% and 90% for predicting no change", "least_change_taken_as_resolved": "57%"}, "mean bond length": {"bar": "missed, with an error in a change of 2.7% among films, against a bar of 2% and 22% for predicting no change", "least_change_taken_as_resolved": "4%"}, "mean coordination number": {"bar": "missed, with an error in a change of 13% (15% among films), against a bar of 10% and 69% for predicting no change", "least_change_taken_as_resolved": "17%"}}}, "atoms_in_the_cell": {"Hf": 7, "O": 68, "Sn": 27}, "density_g_per_cm3": 7.035, "youngs_modulus_gpa": 123.196, "mean_coordination": 5.853, "mean_bond_length_angstrom": 2.073, "formation_energy_ev_per_atom": -2.116, "static_dielectric_constant": 15.458, "refractive_index": 2.101, "tauc_gap_ev": 2.86, "bulk_modulus_gpa": 104.05, "shear_modulus_gpa": 47.286, "electronic_dielectric_constant": 4.235, "hse06_gap_between_levels_at_gamma_ev": 2.484, "failures": [], "structure_from_the_learned_potential": {"cubic_cell_side_angstrom": 10.971, "positions_angstrom": {"Hf": [[3.104, 4.183, 2.179], [10.262, 4.982, 5.798], [3.562, 2.199, 10.141], [1.869, 3.648, 7.684], [2.251, 0.278, 6.301], [9.346, 8.305, 5.605], [6.598, 9.741, 4.083]], "O": [[4.091, 1.146, 6.618], [7.707, 2.952, 2.173], [0.215, 4.787, 4.125], [1.55, 7.838, 7.781], [1.299, 5.362, 6.685], [10.087, 5.008, 1.375], [3.464, 3.913, 9.071], [3.446, 1.133, 1.016], [6.59, 8.488, 2.464], [1.815, 1.956, 9.036], [3.293, 9.052, 10.733], [10.947, 8.961, 4.569], [6.981, 10.483, 8.877], [5.627, 7.524, 0.162], [9.186, 9.389, 7.204], [7.187, 7.828, 5.175], [8.391, 4.182, 4.889], [0.477, 7.671, 10.588], [9.543, 1.664, 3.469], [8.582, 9.925, 4.412], [9.295, 6.535, 4.401], [9.322, 7.019, 9.382], [5.956, 3.036, 5.292], [9.685, 10.607, 1.845], [2.046, 2.366, 6.129], [2.279, 3.347, 0.368], [6.306, 5.613, 6.194], [6.057, 4.81, 8.833], [3.656, 4.334, 6.628], [6.795, 5.669, 2.566], [4.609, 0.662, 9.358], [7.09, 7.602, 8.198], [10.046, 1.189, 8.641], [4.973, 3.135, 2.431], [0.151, 0.473, 5.695], [8.152, 1.635, 6.016], [3.663, 1.366, 4.018], [10.776, 3.351, 6.878], [10.079, 6.74, 6.852], [8.137, 8.754, 0.002], [5.882, 10.958, 0.871], [0.538, 4.795, 9.293], [5.586, 2.719, 10.805], [1.246, 10.826, 3.095], [6.672, 0.801, 3.553], [1.08, 10.828, 0.29], [4.751, 10.099, 3.03], [4.538, 5.026, 0.696], [7.489, 5.432, 0.031], [1.921, 10.407, 8.123], [6.438, 1.98, 8.09], [8.297, 1.533, 10.695], [2.711, 6.574, 10.027], [1.822, 2.842, 2.789], [6.128, 9.896, 6.012], [4.257, 7.353, 5.362], [4.335, 6.886, 8.16], [1.65, 6.935, 4.204], [1.7, 5.658, 1.578], [3.466, 4.623, 4.105], [3.337, 8.148, 2.226], [9.301, 7.479, 1.899], [8.416, 4.465, 7.668], [2.7, 9.737, 5.238], [0.703, 8.203, 2.089], [10.133, 9.799, 9.807], [4.536, 9.338, 7.741], [10.868, 2.286, 0.762]], "Sn": [[4.412, 5.594, 9.712], [10.815, 6.254, 2.823], [1.539, 1.257, 1.664], [5.536, 0.153, 7.509], [10.326, 10.775, 3.871], [1.967, 8.844, 3.689], [7.701, 2.396, 4.227], [4.895, 1.07, 2.483], [6.599, 3.731, 7.107], [6.312, 4.095, 1.19], [0.225, 6.74, 8.677], [2.867, 5.97, 5.509], [2.161, 7.517, 0.721], [9.904, 1.596, 6.792], [10.138, 8.945, 0.693], [3.101, 8.497, 8.79], [7.412, 7.19, 1.16], [7.799, 5.82, 8.982], [0.599, 0.253, 9.402], [0.502, 4.238, 0.272], [6.502, 1.019, 10.165], [5.617, 7.757, 6.759], [7.311, 5.887, 4.478], [3.887, 2.856, 5.241], [9.11, 1.606, 1.456], [8.406, 9.055, 8.97], [4.936, 9.104, 1.219]]}}, "structure_relaxed_by_dft": {"cubic_cell_side_angstrom": 10.937, "positions_angstrom": {"Hf": [[3.1, 4.201, 2.183], [10.209, 4.941, 5.806], [3.567, 2.206, 10.112], [1.854, 3.625, 7.677], [2.248, 0.293, 6.266], [9.321, 8.279, 5.588], [6.578, 9.699, 4.051]], "O": [[4.08, 1.166, 6.606], [7.686, 2.957, 2.187], [0.188, 4.747, 4.119], [1.548, 7.805, 7.731], [1.279, 5.338, 6.689], [10.034, 4.962, 1.381], [3.455, 3.918, 9.048], [3.425, 1.11, 0.998], [6.571, 8.438, 2.43], [1.817, 1.933, 9.007], [3.288, 9.027, 10.693], [10.925, 8.919, 4.556], [6.994, 10.478, 8.835], [5.626, 7.475, 0.106], [9.138, 9.414, 7.159], [7.147, 7.812, 5.153], [8.345, 4.157, 4.889], [0.466, 7.632, 10.555], [9.519, 1.657, 3.483], [8.558, 9.876, 4.367], [9.25, 6.508, 4.391], [9.299, 6.988, 9.357], [5.923, 3.018, 5.262], [9.654, 10.581, 1.843], [2.025, 2.371, 6.093], [2.28, 3.346, 0.373], [6.25, 5.609, 6.152], [6.028, 4.822, 8.805], [3.653, 4.319, 6.62], [6.76, 5.653, 2.555], [4.604, 0.671, 9.312], [7.077, 7.576, 8.156], [10.013, 1.212, 8.675], [4.94, 3.112, 2.42], [0.15, 0.453, 5.715], [8.103, 1.538, 5.986], [3.643, 1.321, 4.021], [10.721, 3.305, 6.869], [10.041, 6.725, 6.828], [8.124, 8.742, 0.003], [5.866, 10.911, 0.849], [0.51, 4.753, 9.258], [5.572, 2.725, 10.775], [1.265, 10.802, 3.12], [6.652, 0.786, 3.513], [1.057, 10.762, 0.321], [4.72, 10.045, 3.003], [4.516, 5.031, 0.713], [7.488, 5.393, 0.026], [1.947, 10.366, 8.108], [6.432, 2.009, 8.068], [8.267, 1.582, 10.677], [2.668, 6.534, 9.995], [1.832, 2.848, 2.798], [6.124, 9.899, 5.974], [4.24, 7.354, 5.325], [4.293, 6.881, 8.115], [1.641, 6.901, 4.198], [1.666, 5.651, 1.586], [3.47, 4.64, 4.1], [3.363, 8.062, 2.217], [9.3, 7.452, 1.892], [8.371, 4.456, 7.605], [2.704, 9.683, 5.251], [0.728, 8.217, 2.075], [10.133, 9.746, 9.746], [4.555, 9.331, 7.721], [10.845, 2.272, 0.764]], "Sn": [[4.397, 5.615, 9.692], [10.781, 6.22, 2.823], [1.539, 1.252, 1.681], [5.547, 0.182, 7.469], [10.304, 10.738, 3.872], [1.99, 8.805, 3.683], [7.666, 2.372, 4.226], [4.866, 1.052, 2.469], [6.519, 3.754, 7.081], [6.296, 4.085, 1.195], [0.238, 6.705, 8.648], [2.86, 5.965, 5.525], [2.153, 7.499, 0.714], [9.833, 1.549, 6.812], [10.136, 8.94, 0.691], [3.078, 8.522, 8.732], [7.42, 7.158, 1.136], [7.784, 5.797, 8.946], [0.613, 0.247, 9.389], [0.5, 4.226, 0.279], [6.49, 1.026, 10.128], [5.592, 7.757, 6.733], [7.282, 5.873, 4.459], [3.854, 2.852, 5.205], [9.087, 1.617, 1.47], [8.387, 9.029, 8.933], [4.931, 9.049, 1.193]]}}, "run_times": ["melt and quench on the learned potential PET-MAD-S 1.6, 6 runs (99 to 102 atoms): 2,344 to 3,957 s each on 16 vCPUs (AMD EPYC, Intel Xeon).", "r²SCAN response to a field in our DFT code, 4 runs (99 to 102 atoms): 30 to 41 s each on one H100."]}